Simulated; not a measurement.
{"material": "amorphous Ag₁₅Ge₉Te₅₆S₂₀", "nominal_atomic_percent": {"Ag": 15.0, "Ge": 9.0, "S": 20.0, "Te": 56.0}, "how_its_cells_were_made": "The learned potential PET-MAD-S 1.6 cooled 6 melts of about 100 atoms (starting temperature 1100 to 1300 K) at 12 to 14 K/ps, under 1 GPa and with its pressure corrected to DFT's, to 45% of their starting temperature, and then to 300 K in a few ps. VASP, in r²SCAN+rVV10 without spin, then relaxed each glass's atoms and volume at 0 K. The melts were cooled under a load, which was chosen to bring six trial glasses near their measured densities. So fast a quench leaves more disorder than a real glass has, and the composition may really crystallise or unmix.", "cell": "Number 1 of 6. One cell's values scatter about the glass's.", "atoms_in_the_cell": {"Ag": 14, "Ge": 9, "S": 20, "Te": 55}, "structure": {"method": "A learned potential's quench, last relaxed in r²SCAN+rVV10 by our DFT code.", "cubic_cell_side_angstrom": 14.274, "positions_angstrom": {"Ag": [[7.36, 2.11, 0.24], [4.83, 9.26, 12.58], [0.86, 1.3, 8.19], [10.73, 9.84, 12.56], [12.58, 6.79, 7.58], [10.12, 14.01, 8.34], [9.11, 3.01, 3.05], [1.27, 7.67, 12.05], [13.09, 4.76, 2.62], [6.57, 6.26, 9.37], [5.14, 13.32, 2.8], [10.4, 11.94, 10.42], [5.31, 11.33, 8.03], [8.03, 10.44, 7.7]], "Ge": [[11.11, 10.24, 5.46], [3.99, 4.22, 7.6], [6.75, 4.79, 5.48], [12.86, 7.65, 14.02], [1.35, 14.25, 4.92], [8.12, 11.7, 4.05], [3.78, 3.58, 12.34], [10.51, 10.06, 2.0], [4.2, 6.51, 10.25]], "S": [[1.94, 13.3, 8.75], [10.31, 11.3, 0.24], [8.56, 9.74, 3.05], [7.3, 2.96, 6.61], [2.73, 2.51, 6.94], [2.67, 5.64, 8.69], [11.96, 10.95, 3.49], [3.51, 5.78, 12.38], [13.88, 0.42, 6.08], [4.58, 5.25, 5.65], [5.82, 3.11, 11.65], [6.01, 11.65, 4.57], [2.29, 2.68, 10.92], [3.29, 8.51, 10.74], [3.62, 2.61, 0.07], [6.73, 13.31, 7.26], [12.37, 10.48, 7.23], [9.46, 11.73, 5.91], [8.83, 13.43, 2.79], [7.44, 4.83, 3.39]], "Te": [[0.24, 9.69, 13.78], [0.57, 0.26, 12.3], [12.78, 0.62, 2.21], [10.81, 3.48, 5.76], [1.5, 9.48, 8.53], [0.24, 5.64, 0.3], [0.84, 1.8, 1.32], [1.63, 8.43, 2.12], [12.58, 12.92, 8.85], [5.47, 3.57, 1.63], [0.68, 10.18, 5.96], [7.05, 8.25, 13.9], [11.31, 2.95, 1.53], [13.21, 3.91, 12.81], [4.31, 14.09, 12.33], [9.8, 2.7, 11.52], [0.61, 4.5, 10.69], [10.67, 0.76, 5.78], [3.99, 10.74, 0.64], [2.58, 13.25, 0.92], [10.96, 7.52, 1.57], [9.03, 4.23, 13.76], [7.62, 14.23, 9.35], [12.81, 12.96, 13.45], [6.74, 8.82, 5.87], [3.0, 12.9, 6.76], [6.51, 11.91, 0.77], [3.62, 6.51, 1.77], [0.86, 12.48, 3.01], [4.58, 11.72, 10.87], [7.98, 6.6, 6.97], [7.8, 8.41, 10.73], [5.84, 7.94, 2.28], [9.72, 4.76, 9.59], [8.04, 0.83, 4.4], [6.62, 5.58, 13.0], [10.88, 7.54, 5.4], [5.13, 1.6, 3.7], [14.03, 3.76, 5.14], [13.23, 10.94, 11.43], [3.15, 9.31, 4.84], [10.03, 9.35, 9.27], [13.46, 7.82, 10.05], [13.22, 1.11, 10.17], [10.33, 13.96, 12.52], [7.45, 11.46, 10.38], [2.09, 2.45, 3.82], [12.02, 4.06, 8.24], [4.82, 0.76, 6.88], [7.02, 14.03, 13.19], [11.39, 7.22, 11.97], [13.25, 7.38, 3.81], [6.25, 3.44, 8.93], [4.17, 8.92, 7.45], [0.64, 6.31, 5.87]]}}, "density": {"method": "The volume that VASP's r²SCAN+rVV10 gave after the learned potential's quench.", "known_error": "It was about 4% under the measured density in 32 chalcogenide glasses and films.", "g_per_cm3": 5.61}, "thermal_conductivity": {"method": "Calculated by the harmonic theory of Allen and Feldman, in r²SCAN+rVV10 without spin, by our plane-wave PAW DFT code. That relaxed the cell's atoms again at its volume, to 0.003 eV/Å, and found its force constants by perturbation theory, at 420 eV and Γ. They were interpolated to 4×4×4 wavevectors. The long-ranged forces of the Born charges are left out in this cell, where the filled and empty levels at that k-point, which may be a defect's, lie within 0.5 eV, and the levels there are smeared by 0.05 eV. A mode's diffusivity sums its couplings to the others by the heat flux, and we gave that sum's delta function a Gaussian's standard deviation of 0.34 meV, which is four spacings of the lower half of the modes. The modes have Bose–Einstein statistics, and the structure is frozen at every temperature. Anharmonicity, the long free paths of sound waves, any electrons' heat and a film's interfaces are left out.", "known_error": "It usually reads low, and it failed its check on changes. For about 35 chalcogenide glasses and films at room temperature, it gave a median of about 0.75 of the measured value, and 0.6 to 1.15 for eight in ten. Most bulk selenides read about 0.7, as did Ge₂Sb₂Te₅, the best-measured film, while one laboratory's films and two Te-rich glasses mostly read high. It followed the changes among bulk Ge–Ga–Se glasses, but among like tellurides it did worse than assuming none. Other temperatures are unchecked, and many such glasses soften or crystallise below 600 K.", "at_300_k_w_per_m_k": 0.151, "along_x_y_and_z_at_300_k_w_per_m_k": [0.157, 0.143, 0.154], "by_temperature_w_per_m_k": {"100 K": 0.14, "150 K": 0.147, "200 K": 0.149, "250 K": 0.151, "300 K": 0.151, "400 K": 0.152, "500 K": 0.153, "600 K": 0.153}}, "run_times": ["r²SCAN+rVV10 relaxation, perturbation theory and Allen–Feldman sums in our DFT code (98 atoms): 3,072 s on 16 vCPUs (AMD EPYC)."]}